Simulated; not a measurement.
{"series": "Gases splitting across Si–H in hydrogenated amorphous silicon nitride (SiN:H) with 20% H", "what_changes": "the gas", "about": "These values are gathered from the members' own records, and the series may have further members that aren't given here. A pair of members is compared in the methods that have both. The methods disagree on it if two put it in opposite orders, each by more than any stated margin, and it's otherwise too close to tell if one is within that margin. Signs are counted likewise. A percentage is null where the mean size is within the margin. Agreement between methods doesn't show that they're right.", "quantities": [{"quantity": "the lowest top over the free gas, in eV", "methods_and_checks": ["Plane-wave PAW DFT in VASP 6.6.1, at Γ, in periodic amorphous cells with no surface, which a learned potential quenched or annealed and DFT relaxed. The learned potential PET-MAD searched the bonds, and r²SCAN+rVV10 repeated a few. The other methods are single points at its structures. A molecule H–Y splits across a bond M–X, to give M–Y and X–H. It reacts, with no second one to help it, and energies have no zero-point term. A top is a path's highest saddle, and its barrier counts from the lowest minimum found before it, inside the film. A lowest value is among the few bonds that DFT repeated, and a typical one is a mean over about three near the potential's median. Energies over the free gas include the strain of making room in a cell of fixed volume, which a surface would spare, and which can outweigh the bonds' own energies in a dense film or for a large molecule. At a metal, Y usually ends among several cations, of which M is only one and needn't be the nearest, so a film's different bonds can give much the same products. In a silicate X may have no second Si, so that the reaction there cuts no bridge between two Si. These reactions missed our thin check against measurements: the lowest energies of reaction were about 1.1 eV (530%) too low, the measured ones lay between our lowest and typical ones, and one of three orders was wrong. In small molecules all four functionals put such tops about 0.2 eV (15%) under CCSD(T)'s, so their agreement doesn't bound the error. A typical value is also unsure by about 0.2 eV (11 to 27%), from the choice of bonds. In films with a metal, a harder search moved values by up to 0.4 eV (about half their size), and a large molecule's typical ones by far more."], "members": [{"member": "H₂", "r²SCAN+rVV10": 1.7, "r²SCAN": 1.79, "rev-vdW-DF2": 1.78, "PBE0-D3(BJ)": 1.6}, {"member": "NH₃", "r²SCAN+rVV10": 0.77, "r²SCAN": 1.07, "rev-vdW-DF2": 0.78, "PBE0-D3(BJ)": 0.77}, {"member": "H₂O", "r²SCAN+rVV10": 0.61, "r²SCAN": 0.83, "rev-vdW-DF2": 0.7, "PBE0-D3(BJ)": 0.7}, {"member": "CH₃OH", "r²SCAN+rVV10": 0.66, "r²SCAN": 1.06, "rev-vdW-DF2": 0.68, "PBE0-D3(BJ)": 0.72}, {"member": "HF", "r²SCAN+rVV10": 0.41, "r²SCAN": 0.57, "rev-vdW-DF2": 0.54, "PBE0-D3(BJ)": 0.57}, {"member": "H₂S", "r²SCAN+rVV10": 1.05, "r²SCAN": 1.43, "rev-vdW-DF2": 1.05, "PBE0-D3(BJ)": 0.95}, {"member": "HBr", "note": "Of the 7 bonds studied, the molecule splits at another bond first at 1. By the potential, the molecule splits at another bond first at 7 of 40 random bonds, so it may have easier ways to react.", "r²SCAN+rVV10": 0.77, "r²SCAN": 1.13, "rev-vdW-DF2": 0.74, "PBE0-D3(BJ)": 0.72}], "agreement": {"margin": 0.1, "all methods": {"on_each_member's_sign": {"agree": 7, "disagree": 0}, "on_each_pair's_order": {"agree": 15, "disagree": 0, "too_close_to_tell": 6}}, "r²SCAN against r²SCAN+rVV10": {"on_each_member's_sign": {"agree": 7, "disagree": 0}, "on_each_pair's_order": {"agree": 17, "disagree": 0, "too_close_to_tell": 4}, "mean_difference": 0.273, "mean_absolute_difference_as_percent_of_the_mean_size": 32.0, "mean_absolute_difference_in_changes_between_members_as_percent_of_their_mean_size": 31.1}, "rev-vdW-DF2 against r²SCAN+rVV10": {"on_each_member's_sign": {"agree": 7, "disagree": 0}, "on_each_pair's_order": {"agree": 15, "disagree": 0, "too_close_to_tell": 6}, "mean_difference": 0.0429, "mean_absolute_difference_as_percent_of_the_mean_size": 6.0, "mean_absolute_difference_in_changes_between_members_as_percent_of_their_mean_size": 15.0}, "PBE0-D3(BJ) against r²SCAN+rVV10": {"on_each_member's_sign": {"agree": 7, "disagree": 0}, "on_each_pair's_order": {"agree": 15, "disagree": 0, "too_close_to_tell": 6}, "mean_difference": 0.00857, "mean_absolute_difference_as_percent_of_the_mean_size": 9.4, "mean_absolute_difference_in_changes_between_members_as_percent_of_their_mean_size": 26.1}}}, {"quantity": "the barrier at the bond with the lowest top, in eV"}, {"quantity": "the lowest energy of reaction, in eV", "methods_and_checks": ["Plane-wave PAW DFT in VASP 6.6.1, at Γ, in periodic amorphous cells with no surface, which a learned potential quenched or annealed and DFT relaxed. The learned potential PET-MAD searched the bonds, and r²SCAN+rVV10 repeated a few. The other methods are single points at its structures. A molecule H–Y splits across a bond M–X, to give M–Y and X–H. It reacts, with no second one to help it, and energies have no zero-point term. A top is a path's highest saddle, and its barrier counts from the lowest minimum found before it, inside the film. A lowest value is among the few bonds that DFT repeated, and a typical one is a mean over about three near the potential's median. Energies over the free gas include the strain of making room in a cell of fixed volume, which a surface would spare, and which can outweigh the bonds' own energies in a dense film or for a large molecule. At a metal, Y usually ends among several cations, of which M is only one and needn't be the nearest, so a film's different bonds can give much the same products. In a silicate X may have no second Si, so that the reaction there cuts no bridge between two Si. These reactions missed our thin check against measurements: the lowest energies of reaction were about 1.1 eV (530%) too low, the measured ones lay between our lowest and typical ones, and one of three orders was wrong. In small molecules all four functionals put such tops about 0.2 eV (15%) under CCSD(T)'s, so their agreement doesn't bound the error. A typical value is also unsure by about 0.2 eV (11 to 27%), from the choice of bonds. In films with a metal, a harder search moved values by up to 0.4 eV (about half their size), and a large molecule's typical ones by far more."], "members": [{"member": "H₂", "note": "This is an exchange, so its energy is only that of the film's ending in another form.", "r²SCAN+rVV10": 0.0, "r²SCAN": 0.0, "rev-vdW-DF2": 0.0, "PBE0-D3(BJ)": 0.0}, {"member": "NH₃", "r²SCAN+rVV10": -0.93, "r²SCAN": -0.75, "rev-vdW-DF2": -0.9, "PBE0-D3(BJ)": -0.87}, {"member": "H₂O", "r²SCAN+rVV10": -1.46, "r²SCAN": -1.35, "rev-vdW-DF2": -1.35, "PBE0-D3(BJ)": -1.31}, {"member": "CH₃OH", "r²SCAN+rVV10": -1.57, "r²SCAN": -1.24, "rev-vdW-DF2": -1.49, "PBE0-D3(BJ)": -1.44}, {"member": "HF", "r²SCAN+rVV10": -1.69, "r²SCAN": -1.64, "rev-vdW-DF2": -1.56, "PBE0-D3(BJ)": -1.48}, {"member": "H₂S", "r²SCAN+rVV10": -0.95, "r²SCAN": -0.69, "rev-vdW-DF2": -0.95, "PBE0-D3(BJ)": -0.98}, {"member": "HBr", "r²SCAN+rVV10": -1.2, "r²SCAN": -0.95, "rev-vdW-DF2": -1.18, "PBE0-D3(BJ)": -1.22}], "agreement": {"margin": 0.1, "all methods": {"on_each_member's_sign": {"agree": 6, "disagree": 0, "too_close_to_tell": 1}, "on_each_pair's_order": {"agree": 17, "disagree": 1, "too_close_to_tell": 3}}, "r²SCAN against r²SCAN+rVV10": {"on_each_member's_sign": {"agree": 6, "disagree": 0, "too_close_to_tell": 1}, "on_each_pair's_order": {"agree": 19, "disagree": 1, "too_close_to_tell": 1}, "mean_difference": 0.169, "mean_absolute_difference_as_percent_of_the_mean_size": 15.1, "mean_absolute_difference_in_changes_between_members_as_percent_of_their_mean_size": 22.6}, "rev-vdW-DF2 against r²SCAN+rVV10": {"on_each_member's_sign": {"agree": 6, "disagree": 0, "too_close_to_tell": 1}, "on_each_pair's_order": {"agree": 19, "disagree": 0, "too_close_to_tell": 2}, "mean_difference": 0.0529, "mean_absolute_difference_as_percent_of_the_mean_size": 4.7, "mean_absolute_difference_in_changes_between_members_as_percent_of_their_mean_size": 9.8}, "PBE0-D3(BJ) against r²SCAN+rVV10": {"on_each_member's_sign": {"agree": 6, "disagree": 0, "too_close_to_tell": 1}, "on_each_pair's_order": {"agree": 18, "disagree": 0, "too_close_to_tell": 3}, "mean_difference": 0.0714, "mean_absolute_difference_as_percent_of_the_mean_size": 7.7, "mean_absolute_difference_in_changes_between_members_as_percent_of_their_mean_size": 17.3}}}, {"quantity": "a typical top over the free gas, in eV", "methods_and_checks": ["Plane-wave PAW DFT in VASP 6.6.1, at Γ, in periodic amorphous cells with no surface, which a learned potential quenched or annealed and DFT relaxed. The learned potential PET-MAD searched the bonds, and r²SCAN+rVV10 repeated a few. The other methods are single points at its structures. A molecule H–Y splits across a bond M–X, to give M–Y and X–H. It reacts, with no second one to help it, and energies have no zero-point term. A top is a path's highest saddle, and its barrier counts from the lowest minimum found before it, inside the film. A lowest value is among the few bonds that DFT repeated, and a typical one is a mean over about three near the potential's median. Energies over the free gas include the strain of making room in a cell of fixed volume, which a surface would spare, and which can outweigh the bonds' own energies in a dense film or for a large molecule. At a metal, Y usually ends among several cations, of which M is only one and needn't be the nearest, so a film's different bonds can give much the same products. In a silicate X may have no second Si, so that the reaction there cuts no bridge between two Si. These reactions missed our thin check against measurements: the lowest energies of reaction were about 1.1 eV (530%) too low, the measured ones lay between our lowest and typical ones, and one of three orders was wrong. In small molecules all four functionals put such tops about 0.2 eV (15%) under CCSD(T)'s, so their agreement doesn't bound the error. A typical value is also unsure by about 0.2 eV (11 to 27%), from the choice of bonds. In films with a metal, a harder search moved values by up to 0.4 eV (about half their size), and a large molecule's typical ones by far more."], "members": [{"member": "H₂", "note": "It's over 3 bonds. A doubt at one of them: The path's stretches weren't all joined by saddles' own descents, so it may have a further hump.", "r²SCAN+rVV10": 2.6, "r²SCAN": 2.72, "rev-vdW-DF2": 2.58, "PBE0-D3(BJ)": 2.53}, {"member": "NH₃", "note": "It's over 3 bonds. A doubt at one of them: With the gas taken from the path's start, the film relaxes to a form 0.11 eV over its first, so energies over the bare film may be too high by as much, and the barrier off by as much.", "r²SCAN+rVV10": 1.84, "r²SCAN": 2.13, "rev-vdW-DF2": 1.84, "PBE0-D3(BJ)": 1.79}, {"member": "H₂O", "note": "It's over 3 bonds.", "r²SCAN+rVV10": 1.51, "r²SCAN": 1.74, "rev-vdW-DF2": 1.54, "PBE0-D3(BJ)": 1.58}, {"member": "CH₃OH", "note": "It's over 3 bonds.", "r²SCAN+rVV10": 1.92, "r²SCAN": 2.39, "rev-vdW-DF2": 1.98, "PBE0-D3(BJ)": 1.93}, {"member": "HF", "note": "It's over 3 bonds.", "r²SCAN+rVV10": 1.25, "r²SCAN": 1.41, "rev-vdW-DF2": 1.24, "PBE0-D3(BJ)": 1.45}, {"member": "H₂S", "note": "It's over 3 bonds.", "r²SCAN+rVV10": 1.98, "r²SCAN": 2.4, "rev-vdW-DF2": 1.96, "PBE0-D3(BJ)": 1.77}, {"member": "HBr", "note": "It's over 3 bonds. The potential found a path of this reaction's own at only 19 of 40 random bonds.", "r²SCAN+rVV10": 1.65, "r²SCAN": 2.06, "rev-vdW-DF2": 1.59, "PBE0-D3(BJ)": 1.46}], "agreement": {"margin": 0.1, "all methods": {"on_each_member's_sign": {"agree": 7, "disagree": 0}, "on_each_pair's_order": {"agree": 15, "disagree": 1, "too_close_to_tell": 5}}, "r²SCAN against r²SCAN+rVV10": {"on_each_member's_sign": {"agree": 7, "disagree": 0}, "on_each_pair's_order": {"agree": 18, "disagree": 0, "too_close_to_tell": 3}, "mean_difference": 0.3, "mean_absolute_difference_as_percent_of_the_mean_size": 16.5, "mean_absolute_difference_in_changes_between_members_as_percent_of_their_mean_size": 33.3}, "rev-vdW-DF2 against r²SCAN+rVV10": {"on_each_member's_sign": {"agree": 7, "disagree": 0}, "on_each_pair's_order": {"agree": 18, "disagree": 0, "too_close_to_tell": 3}, "mean_difference": -0.00286, "mean_absolute_difference_as_percent_of_the_mean_size": 1.6, "mean_absolute_difference_in_changes_between_members_as_percent_of_their_mean_size": 9.1}, "PBE0-D3(BJ) against r²SCAN+rVV10": {"on_each_member's_sign": {"agree": 7, "disagree": 0}, "on_each_pair's_order": {"agree": 16, "disagree": 1, "too_close_to_tell": 4}, "mean_difference": -0.0343, "mean_absolute_difference_as_percent_of_the_mean_size": 6.3, "mean_absolute_difference_in_changes_between_members_as_percent_of_their_mean_size": 34.8}}}, {"quantity": "a typical barrier, in eV", "methods_and_checks": ["Plane-wave PAW DFT in VASP 6.6.1, at Γ, in periodic amorphous cells with no surface, which a learned potential quenched or annealed and DFT relaxed. The learned potential PET-MAD searched the bonds, and r²SCAN+rVV10 repeated a few. The other methods are single points at its structures. A molecule H–Y splits across a bond M–X, to give M–Y and X–H. It reacts, with no second one to help it, and energies have no zero-point term. A top is a path's highest saddle, and its barrier counts from the lowest minimum found before it, inside the film. A lowest value is among the few bonds that DFT repeated, and a typical one is a mean over about three near the potential's median. Energies over the free gas include the strain of making room in a cell of fixed volume, which a surface would spare, and which can outweigh the bonds' own energies in a dense film or for a large molecule. At a metal, Y usually ends among several cations, of which M is only one and needn't be the nearest, so a film's different bonds can give much the same products. In a silicate X may have no second Si, so that the reaction there cuts no bridge between two Si. These reactions missed our thin check against measurements: the lowest energies of reaction were about 1.1 eV (530%) too low, the measured ones lay between our lowest and typical ones, and one of three orders was wrong. In small molecules all four functionals put such tops about 0.2 eV (15%) under CCSD(T)'s, so their agreement doesn't bound the error. A typical value is also unsure by about 0.2 eV (11 to 27%), from the choice of bonds. In films with a metal, a harder search moved values by up to 0.4 eV (about half their size), and a large molecule's typical ones by far more."], "members": [{"member": "H₂", "note": "It's over 3 bonds. A doubt at one of them: The path's stretches weren't all joined by saddles' own descents, so it may have a further hump.", "r²SCAN+rVV10": 2.46, "r²SCAN": 2.46, "rev-vdW-DF2": 2.4, "PBE0-D3(BJ)": 2.45}, {"member": "NH₃", "note": "It's over 3 bonds. A doubt at one of them: With the gas taken from the path's start, the film relaxes to a form 0.11 eV over its first, so energies over the bare film may be too high by as much, and the barrier off by as much.", "r²SCAN+rVV10": 2.21, "r²SCAN": 2.24, "rev-vdW-DF2": 2.11, "PBE0-D3(BJ)": 2.22}, {"member": "H₂O", "note": "It's over 3 bonds.", "r²SCAN+rVV10": 2.25, "r²SCAN": 2.26, "rev-vdW-DF2": 2.18, "PBE0-D3(BJ)": 2.28}, {"member": "CH₃OH", "note": "It's over 3 bonds.", "r²SCAN+rVV10": 2.1, "r²SCAN": 2.13, "rev-vdW-DF2": 2.02, "PBE0-D3(BJ)": 2.16}, {"member": "HF", "note": "It's over 3 bonds.", "r²SCAN+rVV10": 1.81, "r²SCAN": 1.81, "rev-vdW-DF2": 1.68, "PBE0-D3(BJ)": 1.91}, {"member": "H₂S", "note": "It's over 3 bonds.", "r²SCAN+rVV10": 1.35, "r²SCAN": 1.36, "rev-vdW-DF2": 1.31, "PBE0-D3(BJ)": 1.42}, {"member": "HBr", "note": "It's over 3 bonds. The potential found a path of this reaction's own at only 19 of 40 random bonds.", "r²SCAN+rVV10": 0.82, "r²SCAN": 0.83, "rev-vdW-DF2": 0.73, "PBE0-D3(BJ)": 0.85}], "agreement": {"margin": 0.1, "all methods": {"on_each_member's_sign": {"agree": 7, "disagree": 0}, "on_each_pair's_order": {"agree": 19, "disagree": 0, "too_close_to_tell": 2}}, "r²SCAN against r²SCAN+rVV10": {"on_each_member's_sign": {"agree": 7, "disagree": 0}, "on_each_pair's_order": {"agree": 20, "disagree": 0, "too_close_to_tell": 1}, "mean_difference": 0.0129, "mean_absolute_difference_as_percent_of_the_mean_size": 0.7, "mean_absolute_difference_in_changes_between_members_as_percent_of_their_mean_size": 2.1}, "rev-vdW-DF2 against r²SCAN+rVV10": {"on_each_member's_sign": {"agree": 7, "disagree": 0}, "on_each_pair's_order": {"agree": 19, "disagree": 0, "too_close_to_tell": 2}, "mean_difference": -0.0814, "mean_absolute_difference_as_percent_of_the_mean_size": 4.4, "mean_absolute_difference_in_changes_between_members_as_percent_of_their_mean_size": 5.2}, "PBE0-D3(BJ) against r²SCAN+rVV10": {"on_each_member's_sign": {"agree": 7, "disagree": 0}, "on_each_pair's_order": {"agree": 19, "disagree": 0, "too_close_to_tell": 2}, "mean_difference": 0.0414, "mean_absolute_difference_as_percent_of_the_mean_size": 2.4, "mean_absolute_difference_in_changes_between_members_as_percent_of_their_mean_size": 6.7}}}, {"quantity": "a typical energy of reaction, in eV", "methods_and_checks": ["Plane-wave PAW DFT in VASP 6.6.1, at Γ, in periodic amorphous cells with no surface, which a learned potential quenched or annealed and DFT relaxed. The learned potential PET-MAD searched the bonds, and r²SCAN+rVV10 repeated a few. The other methods are single points at its structures. A molecule H–Y splits across a bond M–X, to give M–Y and X–H. It reacts, with no second one to help it, and energies have no zero-point term. A top is a path's highest saddle, and its barrier counts from the lowest minimum found before it, inside the film. A lowest value is among the few bonds that DFT repeated, and a typical one is a mean over about three near the potential's median. Energies over the free gas include the strain of making room in a cell of fixed volume, which a surface would spare, and which can outweigh the bonds' own energies in a dense film or for a large molecule. At a metal, Y usually ends among several cations, of which M is only one and needn't be the nearest, so a film's different bonds can give much the same products. In a silicate X may have no second Si, so that the reaction there cuts no bridge between two Si. These reactions missed our thin check against measurements: the lowest energies of reaction were about 1.1 eV (530%) too low, the measured ones lay between our lowest and typical ones, and one of three orders was wrong. In small molecules all four functionals put such tops about 0.2 eV (15%) under CCSD(T)'s, so their agreement doesn't bound the error. A typical value is also unsure by about 0.2 eV (11 to 27%), from the choice of bonds. In films with a metal, a harder search moved values by up to 0.4 eV (about half their size), and a large molecule's typical ones by far more."], "members": [{"member": "H₂", "note": "It's over 3 bonds. This is an exchange, so its energy is only that of the film's ending in another form.", "r²SCAN+rVV10": 0.0, "r²SCAN": 0.0, "rev-vdW-DF2": 0.0, "PBE0-D3(BJ)": 0.0}, {"member": "NH₃", "note": "It's over 3 bonds. A doubt at one of them: With the gas taken from the path's start, the film relaxes to a form 0.11 eV over its first, so energies over the bare film may be too high by as much, and the barrier off by as much.", "r²SCAN+rVV10": -0.42, "r²SCAN": -0.25, "rev-vdW-DF2": -0.33, "PBE0-D3(BJ)": -0.38}, {"member": "H₂O", "note": "It's over 3 bonds.", "r²SCAN+rVV10": -1.13, "r²SCAN": -1.02, "rev-vdW-DF2": -1.01, "PBE0-D3(BJ)": -0.96}, {"member": "CH₃OH", "note": "It's over 3 bonds.", "r²SCAN+rVV10": -0.62, "r²SCAN": -0.28, "rev-vdW-DF2": -0.43, "PBE0-D3(BJ)": -0.55}, {"member": "HF", "note": "It's over 3 bonds.", "r²SCAN+rVV10": -1.5, "r²SCAN": -1.45, "rev-vdW-DF2": -1.35, "PBE0-D3(BJ)": -1.27}, {"member": "H₂S", "note": "It's over 3 bonds.", "r²SCAN+rVV10": -0.05, "r²SCAN": 0.24, "rev-vdW-DF2": -0.02, "PBE0-D3(BJ)": -0.2}, {"member": "HBr", "note": "It's over 3 bonds. The potential found a path of this reaction's own at only 19 of 40 random bonds.", "r²SCAN+rVV10": 0.02, "r²SCAN": 0.31, "rev-vdW-DF2": 0.03, "PBE0-D3(BJ)": -0.12}], "agreement": {"margin": 0.1, "all methods": {"on_each_member's_sign": {"agree": 4, "disagree": 2, "too_close_to_tell": 1}, "on_each_pair's_order": {"agree": 17, "disagree": 2, "too_close_to_tell": 2}}, "r²SCAN against r²SCAN+rVV10": {"on_each_member's_sign": {"agree": 4, "disagree": 0, "too_close_to_tell": 3}, "on_each_pair's_order": {"agree": 17, "disagree": 0, "too_close_to_tell": 4}, "mean_difference": 0.179, "mean_absolute_difference_as_percent_of_the_mean_size": 33.4, "mean_absolute_difference_in_changes_between_members_as_percent_of_their_mean_size": 22.7}, "rev-vdW-DF2 against r²SCAN+rVV10": {"on_each_member's_sign": {"agree": 4, "disagree": 0, "too_close_to_tell": 3}, "on_each_pair's_order": {"agree": 17, "disagree": 0, "too_close_to_tell": 4}, "mean_difference": 0.0843, "mean_absolute_difference_as_percent_of_the_mean_size": 15.8, "mean_absolute_difference_in_changes_between_members_as_percent_of_their_mean_size": 12.7}, "PBE0-D3(BJ) against r²SCAN+rVV10": {"on_each_member's_sign": {"agree": 4, "disagree": 0, "too_close_to_tell": 3}, "on_each_pair's_order": {"agree": 18, "disagree": 0, "too_close_to_tell": 3}, "mean_difference": 0.0314, "mean_absolute_difference_as_percent_of_the_mean_size": 21.4, "mean_absolute_difference_in_changes_between_members_as_percent_of_their_mean_size": 24.8}}}]}